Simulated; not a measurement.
{"what": "Decomposition of SiH3F in the gas", "formula": "SiH3F", "about": "The first step by which one uncharged molecule falls into two, in the gas, which competes with atomic layer deposition. Routes of several steps, chains of radicals, reactions between molecules and those on surfaces weren't searched, and any of them can be far faster. The molecule is a precursor, a co-reactant or a possible by-product of a cycle that deposits a conductor, and may never have been made. Formulas show which atoms are joined, and no multiple bonds.", "method": {"program": "The DFT code, in Gaussian basis sets, with all electrons and scalar relativity (X2C), but for the values that are marked as in plane waves.", "search": "The learned potential OrbMol-v2 searched each species' shapes, conformers and spins. It also ranked the breaking of every bond outside a ring, and the usual eliminations, in which an atom or group moves through a ring of up to six to another that then leaves. It sought the saddles of up to six with low products. DFT followed the loss of each ligand from a metal, and what the potential found likeliest of the rest. Retro-ene steps, those that break two bonds of a ring, and most within one alkyl group weren't searched.", "structures": "The lowest few forms of each low spin, and the saddles, were relaxed in PBE0-D3(BJ), which also gave the harmonic vibrations. That used x2c-TZVPPall on C and H, and the energies' basis on other atoms.", "energies": "Single points on those structures, each with a search for lower electronic states, in x2c-TZVPPall (quadruple zeta from K on) with added diffuse functions, and with no counterpoise correction. Open shells are unrestricted, and so is a singlet where that lowers it. Each species has the spin that is lowest in ωB97M-V, which is the main method, and a saddle has the molecule's. ωB97M(2) is a double hybrid, which can fail badly for a partly filled d shell.", "CCSD(T)": "On restricted Hartree–Fock orbitals, in x2c-TZVPPall, plus MP2's change on going to x2c-QZVPPall with added diffuse functions. Hf to Hg instead have cc-pwCVTZ-PP and cc-pwCVQZ-PP, with core potentials. The valence is correlated, with any shells just under it. It isn't extrapolated to a complete basis.", "plane_waves": "Four functionals that are used on metals' surfaces are shown for comparison, and enter no rate. They are PAW single points on the same structures and spins, with 10 Å or more between periodic images, and cutoffs centred on 510 or 570 eV. RPBE has no dispersion, and optB88-vdW is close kin to rev-vdW-DF2, so their agreement shows little.", "thermal_terms": "An ideal gas of rigid rotors with unscaled harmonic vibrations, in one conformer. The entropy of modes under about 100 cm⁻¹ is damped by Grimme's formula. All the methods share these terms, and the spin–orbit shift.", "charges_and_bond_orders": "Intrinsic charges come from the DFT code's own form of intrinsic atomic orbitals, and bond orders are Wiberg–Mayer indices in similar orbitals.", "rates": "A channel with a saddle has transition-state theory's rate, with no tunnelling. One without is a rough ceiling, as no path was calculated: the equilibrium constant, times the rate at which its products would rejoin at every collision of hard spheres 5 Å across. That ceiling and kT/h cap every channel. A barrier to rejoining, a change of spin or the need to line up can make the real rate lower by powers of ten. Each is then slowed to 100 Pa of N2 by Lindemann and Hinshelwood's formula, with strong collisions and harmonic states. They're forward rates alone, and an error of 10 kJ/mol changes one 8-fold at 300 °C. The shared entropies' error can be tenfold too, and isn't in the spread."}, "check_against_measurements": "A check on 9 measured activation energies (of β-hydride elimination from alkyls of B, Al and Ga, and of the decay of SiH4, Si2H6 and GeH4) missed its marks, as only 5 gave a saddle in PBE0. With ωB97M-V added for such saddles, 9 of the same cases give one, and ωB97M-V is off by a mean of 10 kJ/mol (6.3%), and most on Si2H6, whose saddle lies under its products. Its changes between like molecules are 83% off, and too few are clear for a verdict. On 36 measured main-group bond enthalpies (nearly all to H, halogens or alkyls, and none of them to Ga or In), ωB97M-V is off by a mean of 10 kJ/mol (3.1%), and passes the marks that were set beforehand. Those had too few cases like this molecule's fastest channel to check it. Against 5 measured rates of silanes' and aluminium alkyls' eliminations at high pressure, the rates were off by a mean factor of 18.1 in ωB97M-V, 19.8 in PBE0-D3(BJ) and 86.0 in r²SCAN-D4. As free-energy barriers, in ωB97M-V, 8 differences between them of over 0.2 eV (0.68 on average) were 29% off, and 100% had the right sign. So ωB97M-V missed our pass mark (tenfold, with differences under 50% off and 85% right in sign). No transition metal's rate was checked, nor the slowing at low pressure.", "searched": {"starts_of_the_molecule": 16, "channels_ranked_by_the_learned_potential": 4, "saddles_sought": 2, "saddles_that_it_found": 2}, "channels": [{"reaction": "SiH3F → SiHF + H2", "how": "H and H join and leave the same Si", "products_less_the_molecule": {"enthalpy_at_298_K_kJ_per_mol": {"ωB97M-V": 195.2, "PBE0-D3(BJ)": 212.2, "r²SCAN-D4": 217.9, "ωB97M(2)": 201.6, "CCSD(T)": 202.5}, "agreement": "They agree on its sign, and span 23 kJ/mol, or 12% of ωB97M-V's.", "the_same_in_plane_waves": {"rev-vdW-DF2": 185.3, "r²SCAN+rVV10": 218.4, "optB88-vdW": 185.8, "RPBE": 180.5}, "PBE0-D3(BJ)_entropy_at_298_K_and_1_bar_J_per_mol_K": 131}, "saddle": {"notes": "It's the lowest of 16 tries with the learned potential, refined in PBE0-D3(BJ). It was followed downhill to both sides in PBE0-D3(BJ).", "over_the_molecule": {"enthalpy_at_298_K_kJ_per_mol": {"ωB97M-V": 275.3, "PBE0-D3(BJ)": 262.3, "r²SCAN-D4": 256.7, "ωB97M(2)": 287.4, "CCSD(T)": 279.8}, "agreement": "They agree on its sign, and span 31 kJ/mol, or 11% of ωB97M-V's.", "the_same_in_plane_waves": {"rev-vdW-DF2": 241.5, "r²SCAN+rVV10": 256.8, "optB88-vdW": 248.7, "RPBE": 241.4}, "PBE0-D3(BJ)_entropy_at_298_K_and_1_bar_J_per_mol_K": 17}, "in_PBE0-D3(BJ)": {"imaginary_wavenumber_cm⁻¹": 1202, "breaking": [{"bond": "Si–H", "length_Å": 1.674, "PBE0_order": 0.79}, {"bond": "Si–H", "length_Å": 1.508, "PBE0_order": 0.75}], "forming": [{"bond": "H–H", "length_Å": 1.248, "PBE0_order": 0.17}], "atoms_Å": "F 0.000 0.000 0.000; Si -0.823 -1.237 0.619; H -2.363 -0.827 0.104; H -1.785 -1.818 -0.385; H -1.558 -0.793 1.829"}}, "forward_rate_at_300_°C": {"log10_per_s_in_100_Pa_of_N2": {"ωB97M-V": -12.5, "PBE0-D3(BJ)": -11.4, "r²SCAN-D4": -10.9, "ωB97M(2)": -13.4, "CCSD(T)": -12.8}, "in_ωB97M-V": {"at_high_pressure": {"log10_per_s": -11.1, "Arrhenius_energy_kJ_per_mol": 280, "log10_of_the_prefactor_per_s": 14.4}, "log10_of_the_share_of_10_Pa_of_this_reactant_that_this_step_alone_would_split_at_equilibrium": -3.4}}}, {"reaction": "SiH3F → SiH2F + H", "how": "a covalent bond breaks", "products_less_the_molecule": {"enthalpy_at_298_K_kJ_per_mol": {"ωB97M-V": 395.2, "PBE0-D3(BJ)": 372.8, "r²SCAN-D4": 374.3, "ωB97M(2)": 395.0, "CCSD(T)": 394.9}, "agreement": "They agree on its sign, and span 22 kJ/mol, or 6% of ωB97M-V's.", "the_same_in_plane_waves": {"rev-vdW-DF2": 380.9, "r²SCAN+rVV10": 374.0, "optB88-vdW": 381.0, "RPBE": 359.4}, "PBE0-D3(BJ)_entropy_at_298_K_and_1_bar_J_per_mol_K": 126}, "ceiling_on_the_forward_rate_at_300_°C": {"log10_per_s_in_100_Pa_of_N2": {"ωB97M-V": -21.9, "PBE0-D3(BJ)": -20.0, "r²SCAN-D4": -20.1, "ωB97M(2)": -21.9, "CCSD(T)": -21.8}, "in_ωB97M-V": {"at_high_pressure": {"log10_per_s": -18.8, "Arrhenius_energy_kJ_per_mol": 396, "log10_of_the_prefactor_per_s": 17.4}, "log10_of_the_share_of_10_Pa_of_this_reactant_that_this_step_alone_would_split_at_equilibrium": -12.6}}}], "these_channels_together": {"conditions": "10 Pa of the vapour in 100 Pa of N2. In ωB97M-V at 300 °C the fastest is SiH3F → SiHF + H2, which has the rate of its saddle. It's for single molecules, with no oligomer counted.", "fastest_of_them_at_300_°C": "the same in every method", "log10_of_the_forward_rate_per_s": {"100 °C": {"ωB97M-V": -25.8, "PBE0-D3(BJ)": -24.1, "r²SCAN-D4": -23.4, "ωB97M(2)": -27.4, "CCSD(T)": -26.4}, "200 °C": {"ωB97M-V": -17.7, "PBE0-D3(BJ)": -16.4, "r²SCAN-D4": -15.8, "ωB97M(2)": -18.9, "CCSD(T)": -18.2}, "300 °C": {"ωB97M-V": -12.5, "PBE0-D3(BJ)": -11.4, "r²SCAN-D4": -10.9, "ωB97M(2)": -13.4, "CCSD(T)": -12.8}, "400 °C": {"ωB97M-V": -8.8, "PBE0-D3(BJ)": -7.9, "r²SCAN-D4": -7.6, "ωB97M(2)": -9.6, "CCSD(T)": -9.1}}, "spread_across_methods_in_powers_of_ten": {"100 °C": 4.0, "200 °C": 3.1, "300 °C": 2.5, "400 °C": 2.1}, "°C_at_which_the_forward_rate_reaches_0.01_per_s": {"ωB97M-V": 745, "PBE0-D3(BJ)": 700, "r²SCAN-D4": 680, "ωB97M(2)": 780, "CCSD(T)": 760}, "°C_at_which_SiH3F → SiHF + H2_alone_would_split_1%_of_10_Pa_of_its_reactant_at_equilibrium": {"ωB97M-V": 405, "PBE0-D3(BJ)": 465, "r²SCAN-D4": 485, "ωB97M(2)": 430, "CCSD(T)": 430}}, "species": [{"species": "SiH3F", "spin_in_ωB97M-V": "singlet", "in_PBE0-D3(BJ)": {"bond_lengths_Å": {"Si–F": [1.6], "Si–H": [1.48]}, "dipole_moment_D": 1.3, "highest_filled_level_eV": -9.79, "orbital_gap_eV": 9.32, "zero_point_energy_kJ_per_mol": 71.4, "entropy_at_298_K_J_per_mol_K": 239, "atoms_Å": "F 0.000 0.000 0.000; Si -1.056 -1.137 0.392; H -2.412 -0.650 0.047; H -0.729 -2.359 -0.378; H -0.947 -1.391 1.846"}}, {"species": "SiH2F", "spin_in_ωB97M-V": "doublet", "in_PBE0-D3(BJ)": {"bond_lengths_Å": {"Si–F": [1.6], "Si–H": [1.49]}, "atoms_Å": "F 0.000 0.000 0.000; Si 1.490 -0.589 -0.089; H 1.387 -2.060 -0.291; H 2.174 0.073 -1.233"}}, {"species": "H", "spin_in_ωB97M-V": "doublet"}, {"species": "SiHF", "spin_in_ωB97M-V": "singlet", "in_PBE0-D3(BJ)": {"bond_lengths_Å": {"Si–F": [1.61], "Si–H": [1.54]}, "atoms_Å": "F 0.000 0.000 0.000; Si 0.552 -0.782 -1.299; H 0.063 -2.179 -0.874"}}, {"species": "H2", "spin_in_ωB97M-V": "singlet", "in_PBE0-D3(BJ)": {"bond_lengths_Å": {"H–H": [0.74]}, "atoms_Å": "H 0.000 0.000 0.000; H -0.017 0.678 -0.309"}}], "relaxed_again_in_plane_waves": {"method": "From the same search, relaxed in rev-vdW-DF2 with the spin held, and with vibrations by finite differences. Its entropy is harmonic, at 1 bar, with softer modes raised to 50 cm⁻¹.", "species": [{"species": "SiH3F", "in_rev-vdW-DF2": {"spin": "singlet", "entropy_at_298_K_J_per_mol_K": 239, "wavenumbers_cm⁻¹_(imaginary_as_negative)": "700 701 835 932 932 958 2182 2194 2194"}}]}, "run_times": ["search over shapes, conformers and spins, with the learned potential OrbMol-v2, 4 runs (2 to 5 atoms): 8 to 13 s each on 4 vCPUs (AMD EPYC, Intel Xeon).", "rev-vdW-DF2 relaxations and vibrations in plane waves, in the DFT code (5 atoms): 210 s on 8 vCPUs (AMD EPYC).", "single points in four functionals in plane waves, in the DFT code, 7 runs (1 to 5 atoms): 44 to 111 s each on 8 vCPUs (AMD EPYC).", "PBE0-D3(BJ) relaxations and vibrations, in the DFT code, 5 runs (1 to 5 atoms): 3 to 40 s each on 4 vCPUs (AMD EPYC).", "single points in four functionals, with PBE0's charges and bond orders, in the DFT code, 6 runs (1 to 5 atoms): 4 to 24 s each on 4 vCPUs (AMD EPYC).", "survey of the ways to fall apart, with the learned potential OrbMol-v2 (5 atoms): 27 s on 4 vCPUs (Intel Xeon).", "CCSD(T) in a triple-zeta basis, and MP2 in a quadruple-zeta one, in the DFT code, 6 runs (1 to 5 atoms): 2 to 11 s each on 4 vCPUs (AMD EPYC).", "search for a saddle point, with the learned potential OrbMol-v2, 2 runs (5 atoms): 47 to 49 s each on 4 vCPUs (AMD EPYC).", "PBE0-D3(BJ) saddle search and vibrations, in the DFT code (5 atoms): 37 s on 4 vCPUs (AMD EPYC)."]}